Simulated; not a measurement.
{"formula": "BeSnAsP", "space_group": "Cc", "property": "Mössbauer parameters", "of": {"nucleus": "119Sn"}, "method": {"name": "r²SCAN", "program": "dft", "known_error": "In our tests its isomer shifts missed 27 measured ones by 0.12 mm/s on average, and its splittings were typically a quarter off, and too large for tin(II)."}, "notes": ["The parameters are for atoms at rest. Velocities are for the γ ray of 23.87 keV. The splitting has the sign of eQVzz, for the excited level's tabulated quadrupole moment Q of −132 mb (Stone, IAEA, INDC(NDS)-0833, 2021).", "The isomer shift is against CaSnO₃ or SnO₂, from the density at the nucleus by a straight line that is fitted to the measured shifts of 27 sites. How well it ranks similar crystals hasn't been tested.", "Spin–orbit coupling is left out, which can move the gradients at and beside Sn. In our tests it moved some heavy elements' by next to nothing, and Bi's in Bi₂Se₃ by over half."], "structure": {"cell": {"a": 7.8, "b": 7.793, "c": 6.754, "beta": 125}, "sites": [["Be", "4a", 0, 0.1161, 0], ["Sn", "4a", 0.0118, 0.3711, 0.4994], ["As", "4a", 0.354, 0.152, 0.2493], ["P", "4a", 0.406, 0.4002, 0.7498]], "relaxed_in": "r²SCAN", "starting_structure": "a calculated one from the Open Quantum Materials Database"}, "values": {"sites": {"Sn": {"isomer_shift_mm_per_s": 1.71, "quadrupole_splitting_mm_per_s": -0.12, "Vzz_1e21_V_per_m2": 1.44, "asymmetry": 0.16, "Vzz_axis": "at 53° to its shortest bond (to P)"}}}, "ground_state": {"method": "r²SCAN", "program": "dft", "energy_above_hull_meV_per_atom": 5, "magnetic_order": "none"}, "notes_on_the_results": {"notes": ["By Löwdin's projections, Sn's valence shell holds 1.28 s and 2.21 p electrons, of which the p orbital along the axis of Vzz holds 0.74 electrons, and the two across it 0.74 each on average. These counts move charge from anions to cations, so they compare only between sites with like neighbours, and to about 0.03 electron. In our tests an imbalance of under 0.2 electron followed the gradient poorly. In a few test crystals an s electron was worth about +3.6 mm/s of shift, and a p electron −0.4.", "The remaining notes are on the crystal's structure and ground state.", "At its size, the gap in r²SCAN is typically 20 to 40% too narrow, by our tests, and can be under half the real one."]}, "run_times": {"this_property": ["r²SCAN single point with electric field gradients (8 atoms, 245 k-points): 19 s on 4 vCPUs (AMD EPYC).", "r²SCAN single point (8 atoms, 245 k-points): 22 s on 4 vCPUs (AMD EPYC).", "Together these used 2.7 vCPU-minutes."]}}